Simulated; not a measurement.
{"title": "First ligand exchange, on hydroxylated wurtzite ZnO(0001), with 5.6 bridging OH per nm²: SnBr₄ binds at O–H and loses Br as HBr", "sort": "first ligand exchange", "process": "Steps of this sort occur in a precursor's half-cycle of atomic layer deposition. These molecules and this surface are one of many combinations that were calculated for comparison, and need not be a working process.", "equation": "O–H* + SnBr₄ → O–SnBr₃* + HBr", "notation": "A star marks what is bound to the surface.", "surface": "hydroxylated wurtzite ZnO(0001), with 5.6 bridging OH per nm²", "molecules": ["SnBr₄, tin tetrabromide", "HBr, hydrogen bromide"], "series": [{"series": "on several surfaces: SnBr₄ binds at X–H and loses Br as HBr", "what_changes": "the surface", "here": "hydroxylated wurtzite ZnO(0001), with 5.6 bridging OH per nm²"}, {"series": "on hydroxylated wurtzite ZnO(0001), with 5.6 bridging OH per nm²: SnL₄ binds at O–H and loses L as HL", "what_changes": "the ligand L", "here": "Br"}], "method": {"slab": "The slab was cut from the bulk crystal, with 4 bilayers, of which the lowest 2 are held. It has one OH for every two top Zn, at places that were sought with the learned potential PET-MAD and ranked in r²SCAN+rVV10. Its back has H on half of the O, which fills its bands. The cell has r²SCAN+rVV10's own lattice constants. The slab is undoped, so the field of the crystal's spontaneous polarisation isn't screened by carriers. For this record DFT relaxed all but the 54 held atoms of the slab's 114 (Zn₄₈H₁₂O₅₄), in a periodic cell of 11.17 by 11.17 Å at 120° (1.08 nm²) that is 27.5 Å high.", "dft": "Plane-wave PAW DFT in our DFT code, with a cutoff of 540 eV (around which the plane waves fade out), the Γ point alone, Gaussian smearing of 0.01 eV and a dipole correction. Each gas is one molecule in a box, at the same cutoff. Structures were converged on r²SCAN+rVV10's own forces, to 0.03 eV/Å unless a doubt says otherwise, by our optimiser, in which a learned potential only chooses the next point. Each energy is then a single point with a search for lower electronic states, magnetic ones included. The values in HSE06-D3(BJ), rev-vdW-DF2, RPBE and ωB97M-V are such single points on r²SCAN+rVV10's structures, and not those methods' own minima or saddles. RPBE has no dispersion term, so can put a state that dispersion binds, as it does a large adsorbed molecule, far too high. The values on a finer k-mesh are single points on the same structures. VASP 6.6.1 repeated r²SCAN+rVV10's single points, with its own PAW datasets and a cutoff of 600 eV.", "search": "Paths were searched with the potential PET-MAD (PET-MAD-S 1.6, learned from r²SCAN without spin), with D3(BJ) added. From 16 choices of reacting atoms it relaxed 201 poses with the bonds half made, tried to climb from 36 of them to saddles, and drove the bonds from 20 other starts, and found 6 paths, repeats included. The choices were of these sorts: at an OH bonded to three Zn, with that group's own hydrogen; at an OH bonded to three Zn, with the proton of a neighbour, an OH bonded to three Zn; at an O atom bonded to four Zn, with the proton of a neighbour, an OH bonded to three Zn; at an OH bonded to three Zn, with that group's own hydrogen, from a start that also touches an O atom bonded to four Zn; at an OH bonded to three Zn, with that group's own hydrogen, from a start that also touches an OH bonded to three Zn. A second learned potential made 153 further searches for saddles and relaxed 200 poses of the adsorbed gas. The path that is given began as the second potential's proposal. 5 of the lowest paths were then tried in DFT. The record gives one that runs downhill from the gas if there is one, and otherwise the lowest, preferring those without side reactions. Each saddle has a negative curvature in DFT, and was followed down on both sides. A lower path, or another reaction altogether, may exist. Any barrier between the gas and the path's start wasn't searched for in DFT.", "zero_point_terms": "They are harmonic, from the vibrations of 10 atoms at and around the reacting bonds, with all the others held. Each is for r²SCAN+rVV10's own states, and needn't suit a method whose value is between others.", "warnings": "The optimiser's points go through the program's interface for dynamics, which can warn of a trajectory's energy whenever the search jumps to an unrelated structure. A real change of electronic state at a given structure shows against its single point, and is then listed as a doubt."}, "known_errors": ["This sort of step missed our check against measurements. Against 4 measured apparent activation energies, of silanes with silica's OH and of water with Al–CH₃, with zero-point terms added, r²SCAN+rVV10 was off by 0.27 eV on average (31% of their mean size), and too low in 2. On the same structures the error was 0.26 eV (30%) in HSE06-D3(BJ), 0.28 eV (33%) in rev-vdW-DF2, 0.48 eV (56%) in RPBE. Of 5 differences over 0.3 eV between those cases, r²SCAN+rVV10 had the right sign in 3, and was off by 0.45 eV (55%) on average. One reference was measured in supercritical CO₂, and one is our slope through two measured rates. No barrier of a metal precursor, or on a nitride, was checked. As a rough test of energies, one molecule's ligand exchanges in r²SCAN+rVV10 released this share of a whole cycle's measured heat, which includes the film's condensation: 72% for Al₂O₃.", "In 97 random steps of this kind, searched with one potential, a second search with twice the tries found a path more than 0.1 eV lower, or one with no barrier, in 16, where barriers averaged 0.9 eV. Three slower ones hadn't ended, and neither search can find a mechanism that wasn't among its routes.", "On our structures, mostly of non-metals, VASP's single points repeated 133 of r²SCAN+rVV10's barriers to 0.008 eV on average (1% of their mean size), and 159 reaction energies to 0.012 eV (1%). A finer k-mesh moved such values by under 0.01 eV on average (under 1%), and by 0.17 eV at most.", "Energies are electronic ones, extrapolated to no smearing, with no zero-point, thermal or entropy terms and no spin–orbit coupling. They hold for this slab and coverage, and the slab's size wasn't varied for this case."], "doubts": ["Some of these results are doubtful; see the notes after them."], "reacting_bonds": {"site_and_mechanism": "at an OH bonded to three Zn, with that group's own hydrogen", "bonds_to_form": ["H112–Br117", "Sn115–O106"], "bonds_to_break": ["O106–H112"], "bonds_free_to_break_or_stay": ["Sn115–Br117"]}, "outcome": "One saddle was found on the path. The path's largest rise is from the adsorbed complex to the products apart.", "values": [{"quantity": "barrier, for a later part of the step", "definition": "The energy of the saddle less that of the adsorbed complex. The path itself starts 1.25 eV above the latter, and no barrier between those two was calculated.", "eV": {"r²SCAN+rVV10": 2.29, "HSE06-D3(BJ)": 2.41, "rev-vdW-DF2": 2.09, "RPBE": 2.17, "ωB97M-V": 2.3, "r²SCAN+rVV10 on a finer k-mesh": 2.28, "r²SCAN+rVV10 in VASP": 2.29}, "agreement": "The slab's 4 methods with dispersion span 0.32 eV, or 14% of r²SCAN+rVV10's value.", "zero_point_term_to_add_eV": {"r²SCAN+rVV10": -0.16}}, {"quantity": "saddle's energy from the gas, for a later part of the step", "definition": "The energy of the saddle less that of the reactants apart. It's negative where the saddle lies below the gas's level.", "eV": {"r²SCAN+rVV10": -0.69, "HSE06-D3(BJ)": -0.77, "rev-vdW-DF2": -0.38, "RPBE": 1.03, "ωB97M-V": -0.64, "r²SCAN+rVV10 on a finer k-mesh": -0.69, "r²SCAN+rVV10 in VASP": -0.68}, "agreement": "The slab's 4 methods with dispersion agree on the sign, and span 0.39 eV, or 57% of r²SCAN+rVV10's value. RPBE, without dispersion, has the opposite sign to r²SCAN+rVV10.", "zero_point_term_to_add_eV": {"r²SCAN+rVV10": -0.11}}, {"quantity": "reverse barrier, for a part of the step", "definition": "The energy of the saddle less that of the path's end.", "eV": {"r²SCAN+rVV10": 0.02, "HSE06-D3(BJ)": 0.03, "rev-vdW-DF2": 0.04, "RPBE": 0.09, "ωB97M-V": -0.01, "r²SCAN+rVV10 on a finer k-mesh": 0.02, "r²SCAN+rVV10 in VASP": 0.02}, "agreement": "The slab's 4 methods with dispersion lie on both sides of zero, and span 0.05 eV.", "zero_point_term_to_add_eV": {"r²SCAN+rVV10": -0.01}}, {"quantity": "largest rise", "definition": "Each method's own largest rise from one state to a later one, between the reactants and the products, among the states that it calculated. In r²SCAN+rVV10 it's from the adsorbed complex to the products apart.", "eV": {"r²SCAN+rVV10": 2.74, "HSE06-D3(BJ)": 2.87, "rev-vdW-DF2": 2.41, "RPBE": 2.17, "ωB97M-V": 2.74, "r²SCAN+rVV10 on a finer k-mesh": 2.73, "r²SCAN+rVV10 in VASP": 2.73}, "agreement": "The slab's 4 methods with dispersion span 0.46 eV, or 17% of r²SCAN+rVV10's value.", "zero_point_term_to_add_eV": {"r²SCAN+rVV10": -0.18}}, {"quantity": "adsorption energy", "definition": "The energy of the adsorbed complex less that of the reactants apart. It's negative where the gas binds, before it reacts. Only places near the reacting sites were searched.", "eV": {"r²SCAN+rVV10": -2.98, "HSE06-D3(BJ)": -3.18, "rev-vdW-DF2": -2.47, "RPBE": -1.14, "ωB97M-V": -2.94, "r²SCAN+rVV10 on a finer k-mesh": -2.98, "r²SCAN+rVV10 in VASP": -2.97}, "agreement": "The slab's 4 methods with dispersion agree on the sign, and span 0.71 eV, or 24% of r²SCAN+rVV10's value. RPBE, without dispersion, has the same sign as r²SCAN+rVV10.", "zero_point_term_to_add_eV": {"r²SCAN+rVV10": 0.05}}, {"quantity": "reaction energy", "definition": "The energy of the products apart less that of the reactants apart. It's negative where the step releases energy. The surface after was relaxed from this path's end, and may not be in its lowest form.", "eV": {"r²SCAN+rVV10": -0.24, "HSE06-D3(BJ)": -0.31, "rev-vdW-DF2": -0.06, "RPBE": 0.79, "ωB97M-V": -0.2, "r²SCAN+rVV10 on a finer k-mesh": -0.24, "r²SCAN+rVV10 in VASP": -0.24}, "agreement": "The slab's 4 methods with dispersion agree on the sign, and span 0.25 eV, or 104% of r²SCAN+rVV10's value. RPBE, without dispersion, has the opposite sign to r²SCAN+rVV10.", "zero_point_term_to_add_eV": {"r²SCAN+rVV10": -0.13}}, {"quantity": "reaction energy to the lowest product found", "definition": "The same equation's energy, to the lowest product found, which DFT relaxed from a like state that this or another case had reached on the same face. This case's series take this value. In it O105 is bonded to Sn115 and Zn99; O106 is bonded to Zn94 and Sn115; Sn115 is bonded to O106, O105, Br118, Br119 and Br116.", "eV": {"r²SCAN+rVV10": -1.5, "HSE06-D3(BJ)": -1.75, "rev-vdW-DF2": -1.26, "RPBE": -0.4, "ωB97M-V": -1.37, "r²SCAN+rVV10 on a finer k-mesh": -1.5, "r²SCAN+rVV10 in VASP": -1.5}, "agreement": "The slab's 4 methods with dispersion agree on the sign, and span 0.49 eV, or 33% of r²SCAN+rVV10's value. RPBE, without dispersion, has the same sign as r²SCAN+rVV10."}, {"quantity": "reaction energy before anything leaves", "definition": "The energy of the path's end less that of the reactants apart.", "eV": {"r²SCAN+rVV10": -0.71, "HSE06-D3(BJ)": -0.8, "rev-vdW-DF2": -0.42, "RPBE": 0.94, "ωB97M-V": -0.63, "r²SCAN+rVV10 on a finer k-mesh": -0.71, "r²SCAN+rVV10 in VASP": -0.7}, "agreement": "The slab's 4 methods with dispersion agree on the sign, and span 0.38 eV, or 54% of r²SCAN+rVV10's value. RPBE, without dispersion, has the opposite sign to r²SCAN+rVV10.", "zero_point_term_to_add_eV": {"r²SCAN+rVV10": -0.1}}, {"quantity": "desorption energy of what leaves", "definition": "The energy of the products apart less that of the path's end. It includes the surface's relaxation afterwards, and no barrier to it was searched for.", "eV": {"r²SCAN+rVV10": 0.47, "HSE06-D3(BJ)": 0.49, "rev-vdW-DF2": 0.36, "RPBE": -0.16, "ωB97M-V": 0.44, "r²SCAN+rVV10 on a finer k-mesh": 0.47, "r²SCAN+rVV10 in VASP": 0.47}, "agreement": "The slab's 4 methods with dispersion agree on the sign, and span 0.13 eV, or 28% of r²SCAN+rVV10's value. RPBE, without dispersion, has the opposite sign to r²SCAN+rVV10.", "zero_point_term_to_add_eV": {"r²SCAN+rVV10": -0.03}}], "notes": ["No rate is given, since the barrier or the vibrations that were calculated don't support one."], "states": {"about": "All of these are r²SCAN+rVV10's, unless a key names another method. An atom's number is its place in the cell, and a bonded neighbour is any atom within about 1.3 times the sum of the covalent radii, which at a saddle can be a mere contact. Energies count from the surface before the step, with any arriving gas far away. An imaginary wavenumber is from DFT's curvature along a direction that the optimiser's model gave, so its size is a lower limit. Stiff vibrations are the harmonic ones above 1300 cm⁻¹, of the atoms around the reacting bonds alone. A slab's gap and edges are those of the whole thin slab at its k-points, surface states and underside included, so they aren't the material's own. Where a molecule has no bound empty level, its LUMO is a state of its box. The dipole is the whole cell's, and is positive where its positive end is on top.", "in_order": [{"state": "the surface before the step", "is": "a minimum", "lengths_Å": {"O106–H112": 0.96}, "stiff_vibrations_per_cm": [3833], "bonded_neighbours_Å": {"O106": "H112 0.96, Zn102 2.09, Zn92 2.20, Zn94 2.21", "H112": "O106 0.96"}, "bader_charges_e": {"O106": -1.25, "H112": 0.54}, "gap_eV": {"r²SCAN+rVV10": 1.57, "HSE06-D3(BJ)": 2.86}, "band_edges_from_the_vacuum_eV": {"r²SCAN+rVV10": {"highest_filled": -4.23, "lowest_empty": -2.67}, "HSE06-D3(BJ)": {"highest_filled": -4.99, "lowest_empty": -2.13}}, "dipole_e_Å": 0.35}, {"state": "the arriving gas", "is": "a molecule of SnBr₄", "lengths_Å": {"Sn115–Br117": 2.45}, "bonded_neighbours_Å": {"Sn115": "Br117 2.45, Br118 2.45, Br119 2.45, Br116 2.45", "Br117": "Sn115 2.45"}, "bader_charges_e": {"Sn115": 1.76, "Br117": -0.44}, "homo_lumo_gap_eV": {"r²SCAN+rVV10": 3.82, "HSE06-D3(BJ)": 4.64}}, {"state": "the adsorbed complex", "is": "a minimum off the path, the lowest that was found with the gas whole, which may lie at another site", "energy_eV": -2.98, "lengths_Å": {"Sn115–Br117": 2.52, "Sn115–O106": 2.06, "Sn115–O103": 2.09}, "stiff_vibrations_per_cm": [3452], "bonded_neighbours_Å": {"O103": "H109 0.97, Zn97 1.99, Sn115 2.09", "O106": "H112 0.98, Zn102 1.99, Sn115 2.06", "Sn115": "O106 2.06, O103 2.09, Br117 2.52, Br116 2.55, Br118 2.60, Br119 2.91", "Br117": "Sn115 2.52"}, "bader_charges_e": {"O103": -1.25, "O106": -1.28, "Sn115": 2.09, "Br117": -0.5, "sum over the atoms from the gas": -0.12}, "gap_eV": {"r²SCAN+rVV10": 1.64, "HSE06-D3(BJ)": 2.95}, "dipole_e_Å": -1.21, "other_bonds_since_the_reactants": "Zn92–Br119 and O103–Sn115 formed, and Zn91–O105, Zn92–O103, Zn92–O106, Zn94–O106 and Zn95–O103 parted"}, {"state": "the path's start", "is": "a minimum", "energy_eV": -1.73, "lengths_Å": {"H112–Br117": 2.21, "Sn115–O106": 1.95, "O106–H112": 1.0, "Sn115–Br117": 4.28}, "other_bonds_since_the_reactants": "Zn94–Br117 formed, and Zn92–O106 and Zn94–O106 parted"}, {"state": "the saddle", "is": "a saddle", "energy_eV": -0.69, "lengths_Å": {"H112–Br117": 1.43, "Sn115–O106": 1.9, "O106–H112": 2.63, "Sn115–Br117": 4.56}, "angles_deg": {"O106–H112–Br117": 131, "Sn115–Br117–H112": 13, "H112–O106–Sn115": 88, "Br117–Sn115–O106": 53}, "imaginary_wavenumber_per_cm": 198, "stiff_vibrations_per_cm": [2497], "bonded_neighbours_Å": {"O106": "Sn115 1.90, Zn102 2.13", "H112": "Br117 1.43", "Sn115": "O106 1.90, Br116 2.48, Br119 2.49, Br118 2.50", "Br117": "H112 1.43"}, "bader_charges_e": {"O106": -1.2, "H112": 0.17, "Sn115": 1.9, "Br117": -0.17}, "gap_eV": {"r²SCAN+rVV10": 1.34, "HSE06-D3(BJ)": 2.45}, "dipole_e_Å": -0.16}, {"state": "the path's end", "is": "a minimum", "energy_eV": -0.71, "lengths_Å": {"H112–Br117": 1.44, "Sn115–O106": 1.9, "O106–H112": 3.18, "Sn115–Br117": 4.56}, "stiff_vibrations_per_cm": [2387], "bonded_neighbours_Å": {"O106": "Sn115 1.90, Zn102 2.12", "H112": "Br117 1.44", "Sn115": "O106 1.90, Br119 2.49, Br118 2.49, Br116 2.50", "Br117": "H112 1.44"}, "bader_charges_e": {"O106": -1.2, "H112": 0.17, "Sn115": 1.9, "Br117": -0.19}, "gap_eV": {"r²SCAN+rVV10": 1.29, "HSE06-D3(BJ)": 2.38}, "dipole_e_Å": -0.12}, {"state": "the surface after the step", "is": "a minimum", "lengths_Å": {"Sn115–O106": 1.9}, "bonded_neighbours_Å": {"O106": "Sn115 1.90, Zn102 2.12", "Sn115": "O106 1.90, Br116 2.47, Br119 2.50, Br118 2.50"}, "bader_charges_e": {"O106": -1.2, "Sn115": 1.9}, "gap_eV": {"r²SCAN+rVV10": 1.38, "HSE06-D3(BJ)": 2.49}, "band_edges_from_the_vacuum_eV": {"r²SCAN+rVV10": {"highest_filled": -5.11, "lowest_empty": -3.73}, "HSE06-D3(BJ)": {"highest_filled": -5.87, "lowest_empty": -3.38}}, "dipole_e_Å": -0.18}, {"state": "the leaving gas", "is": "a molecule of HBr", "lengths_Å": {"H112–Br117": 1.42}, "stiff_vibrations_per_cm": [2636], "bonded_neighbours_Å": {"H112": "Br117 1.42", "Br117": "H112 1.42"}, "bader_charges_e": {"H112": 0.13, "Br117": -0.13}, "homo_lumo_gap_eV": {"r²SCAN+rVV10": 6.8, "HSE06-D3(BJ)": 7.32}}]}, "structures": {"about": "Positions in Å of the reacting groups and the atoms that hold them, with the vacuum along +z. The slab is periodic in its plane, so two bonded atoms may be printed a cell apart. The minima and saddles are r²SCAN+rVV10's.", "the path's start": "Zn94 0.85 4.67 15.57; Zn102 -1.94 6.39 15.20; O106 -1.14 6.50 17.24; H112 -0.23 6.15 17.40; Sn115 -2.22 6.40 18.87; Br116 -0.91 6.44 20.93; Br117 1.81 5.39 17.84; Br118 -3.54 4.34 18.65; Br119 -3.60 8.42 18.63", "the saddle": "Zn94 0.72 4.73 15.53; Zn102 -1.87 6.41 15.18; O106 -0.55 6.41 16.85; H112 1.41 5.63 18.42; Sn115 -1.66 6.46 18.39; Br116 -0.33 6.45 20.48; Br117 2.63 4.93 18.12; Br118 -3.19 4.49 18.42; Br119 -3.17 8.44 18.40", "the path's end": "Zn94 0.71 4.74 15.55; Zn102 -1.88 6.41 15.16; O106 -0.54 6.41 16.80; H112 1.58 5.38 18.94; Sn115 -1.60 6.39 18.37; Br116 -0.20 6.29 20.44; Br117 2.68 4.83 18.20; Br118 -3.16 4.45 18.42; Br119 -3.08 8.39 18.50"}, "notes_on_the_results": {"doubts": ["In the lowest product a proton has also moved between the face's own O atoms. The equation doesn't show that, and its energy includes it.", "The path's start lies 1.25 eV above the adsorbed complex. No path up to it was converged, so a higher saddle may lie there. Or a much easier way may start from that complex.", "At the path's start Sn115–Br117 parted already. No saddle was located for that, and one may lie higher.", "At the saddle none of the step's own bonds is clearly forming or breaking: each is either well beyond a bond's length or little changed by the unstable mode, in which H112 moves most. So it's either a very loose saddle or that of another motion on the way, such as a group's turning. Values that rest on it are this path's, and a better path may lie lower.", "This path's product lies 1.3 eV above the lowest that was found in r²SCAN+rVV10, so the rise to it is this path's alone, and the step's may be far lower."]}, "run_times": ["search for the step's paths with the learned potential PET-MAD and D3(BJ) (119 atoms): 4,061 s on 16 vCPUs (AMD EPYC).", "first guesses at the step's saddles with the learned potential PET-MAD and D3(BJ) (119 atoms): 424 s on 16 vCPUs (AMD EPYC).", "searches for saddles and their ends with a learned potential, and not DFT, 3 runs (119 atoms): 21 to 707 s each on one shared H100.", "relaxations with a learned potential, and not DFT, 2 runs (117 to 119 atoms): 26 to 48 s each on one shared H100.", "checks of the proposed structures with the learned potential PET-MAD and D3(BJ), 2 runs (119 atoms): 127 to 575 s each on 8 vCPUs (AMD EPYC).", "r²SCAN+rVV10 relaxation in our DFT code, with the learned potential PET-MAD choosing the steps, 10 runs (114 to 119 atoms): 33 to 144 s each on 16 vCPUs (AMD EPYC, AMD EPYC 9755, Intel Xeon).", "r²SCAN+rVV10 single point in our DFT code, with a search for lower electronic states, 15 runs (114 to 119 atoms): 41 to 258 s each on 16 vCPUs (AMD EPYC, AMD EPYC 9755, Intel Xeon).", "r²SCAN+rVV10 relaxation of a molecule in our DFT code, with the learned potential PET-MAD choosing the steps, 2 runs (2 to 5 atoms): 13 to 16 s each on 8 vCPUs (AMD EPYC).", "r²SCAN+rVV10 single point of a molecule in our DFT code, with a search for lower electronic states, 4 runs (2 to 5 atoms): 14 to 31 s each on 8 vCPUs (AMD EPYC).", "r²SCAN+rVV10 search for saddles and their ends in our DFT code, with the learned potential PET-MAD choosing the steps, 3 runs (119 atoms): 954 to 2,063 s each on 16 vCPUs (AMD EPYC, Intel Xeon).", "search for the lowest product with the learned potential PET-MAD and D3(BJ) (119 atoms): 395 s on 16 vCPUs (AMD EPYC).", "relaxations with the learned potential PET-MAD and D3(BJ) (117 atoms): 74 s on 16 vCPUs (Intel Xeon).", "rev-vdW-DF2 single point in our DFT code, with a search for lower electronic states, 2 runs (114 to 117 atoms): 48 to 89 s each on 16 vCPUs (AMD EPYC, AMD EPYC 9755).", "RPBE single point in our DFT code, with a search for lower electronic states, 2 runs (114 to 117 atoms): 33 to 60 s each on 16 vCPUs (AMD EPYC, AMD EPYC 9755).", "HSE06-D3(BJ) single point in our DFT code, with a search for lower electronic states (117 atoms): 14 s on one H100.", "ωB97M-V single point in our DFT code, with a search for lower electronic states (117 atoms): 23 s on one H100.", "rev-vdW-DF2 single point of a molecule in our DFT code, with a search for lower electronic states, 2 runs (2 to 5 atoms): 18 to 25 s each on 8 vCPUs (AMD EPYC).", "RPBE single point of a molecule in our DFT code, with a search for lower electronic states, 2 runs (2 to 5 atoms): 11 to 15 s each on 8 vCPUs (AMD EPYC).", "HSE06-D3(BJ) single point of a molecule in our DFT code, with a search for lower electronic states (5 atoms): 36 s on 16 vCPUs (Intel Xeon).", "ωB97M-V single point of a molecule in our DFT code, with a search for lower electronic states (5 atoms): 47 s on 16 vCPUs (Intel Xeon).", "HSE06-D3(BJ) single point of a molecule in our DFT code, with a search for lower electronic states (2 atoms): 18 s on 8 vCPUs (AMD EPYC).", "ωB97M-V single point of a molecule in our DFT code, with a search for lower electronic states (2 atoms): 45 s on 8 vCPUs (AMD EPYC).", "HSE06-D3(BJ) single point in our DFT code, with a search for lower electronic states (114 atoms): 16 s on one H200.", "ωB97M-V single point in our DFT code, with a search for lower electronic states (114 atoms): 21 s on one H200.", "rev-vdW-DF2 single points on 4 structures in our DFT code, with a search for lower electronic states (119 atoms): 133 s on 16 vCPUs (AMD EPYC).", "RPBE single points on 4 structures in our DFT code, with a search for lower electronic states (119 atoms): 237 s on 16 vCPUs (AMD EPYC 9755).", "HSE06-D3(BJ) single points on 4 structures in our DFT code, with a search for lower electronic states (119 atoms): 1,214 s on 16 vCPUs (AMD EPYC).", "ωB97M-V single points on 4 structures in our DFT code, with a search for lower electronic states (119 atoms): 4,544 s on 16 vCPUs (Intel Xeon).", "r²SCAN+rVV10 single points on 4 structures in our DFT code, with a search for lower electronic states (119 atoms): 678 s on 16 vCPUs (AMD EPYC).", "r²SCAN+rVV10 force constants by finite differences in our DFT code, 5 runs (114 to 119 atoms): 285 to 634 s each on 16 vCPUs (AMD EPYC, Intel Xeon).", "r²SCAN+rVV10 force constants by finite differences in our DFT code, 2 runs (2 to 5 atoms): 59 to 185 s each on 8 vCPUs (AMD EPYC)."]}